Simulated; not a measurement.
{"formula": "La2Au3ZnAl4", "space_group": "P-4m2", "property": "Bader charges", "method": {"name": "r²SCAN, with Bader's analysis of the density", "program": "our DFT code", "known_error": "In our tests on over 100 crystals, our DFT code's and VASP's mean charges of an element differed by 0.01 e in the median, and by about 0.3 e at most, in perchlorates, where our DFT code's match a calculation with all the electrons."}, "notes": ["Sites are numbered by element in the order of the structure's list, and are given only where an element's atoms differ by 0.05 e or more.", "A Bader charge is not an oxidation state: in a salt it's usually smaller, and in an alloy it also counts how the atoms share the space.", "Our own script averages the atoms' charges, and gives any maximum of the density on a bond between two like atoms of a non-metal or metalloid to those atoms.", "Electrons between the atoms, as in an electride, count as an atom's unless the density has a maximum there.", "The values leave out spin–orbit coupling."], "values": {"mean_charges_e": {"La": 1.56, "Au": -2.68, "Zn": -0.75, "Al": 1.41}, "charges_of_unlike_sites_e": {"Au1": -2.15, "Au2": -2.94, "Al1": 1.61, "Al2": 1.6, "Al3": 1.22}, "mean_basin_volumes_Å3": {"La": 22.4, "Au": 33.3, "Zn": 20.5, "Al": 10.2}}, "structure": {"cell": {"a": 4.412, "c": 10.576}, "sites": [["La", "2g", 0, 0.5, 0.247], ["Au", "1a", 0, 0, 0], ["Au", "2g", 0, 0.5, 0.6289], ["Zn", "1b", 0.5, 0.5, 0], ["Al", "1c", 0.5, 0.5, 0.5], ["Al", "1d", 0, 0, 0.5], ["Al", "2g", 0, 0.5, 0.869]], "relaxed_in": "r²SCAN", "starting_structure": "a calculated one from the Alexandria database"}, "ground_state": {"method": "r²SCAN", "program": "our DFT code", "energy_above_hull_meV_per_atom": 0, "magnetic_order": "none"}, "run_times": {"this_property": ["Our DFT code, r²SCAN single point with Bader charges (10 atoms, 432 k-points): 36 s on 4 vCPUs (AMD EPYC)."]}}